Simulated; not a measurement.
{"formula": "Ba3ZnSb2O9", "space_group": "P6_3/mmc", "property": "band gap", "method": {"name": "HSE06, without phonons or spin–orbit coupling, but for the values that name the coupling", "program": "dft"}, "notes": ["The change that spin–orbit coupling makes to the gap is from HSE06 made self-consistent with it."], "structure": {"cell": {"a": 5.865, "c": 14.493}, "sites": [["Ba", "2b", 0, 0, 0.25], ["Ba", "4f", "1/3", "2/3", 0.088], ["Zn", "2a", 0, 0, 0], ["Sb", "4f", "1/3", "2/3", 0.6516], ["O", "6h", 0.5185, 0.037, 0.25], ["O", "12k", 0.1693, 0.3386, 0.5841]], "relaxed_in": "r²SCAN", "starting_structure": "a measured one from the Crystallography Open Database"}, "values": {"band_gap_eV": 4.13, "gap_type": "direct", "valence_top_at": "Γ", "conduction_bottom_at": "Γ", "least_direct_gap_eV": 4.13, "band_gap_with_spin_orbit_eV": 4.13, "least_direct_gap_with_spin_orbit_eV": 4.13}, "ground_state": {"method": "r²SCAN", "program": "dft", "energy_above_hull_meV_per_atom": 0, "band_gap_eV": 3.08, "band_gap_with_spin_orbit_eV": 3.09, "magnetic_order": "none"}, "notes_on_the_results": {"on_the_method": {"known_error": "In our tests on crystals other than halides to which it gave 4 to 6 eV, HSE06 missed 14 measured band gaps by 0.4 eV on average, nearly always too narrow, and 28 edges of absorption by as much, either way."}}, "run_times": {"this_property": ["HSE06 single point, 2 runs (30 atoms): 22 s (18 k-points) and 29 s (32 k-points) on 16 vCPUs (AMD EPYC).", "HSE06+SOC single point (30 atoms, 18 k-points): 96 s on 32 vCPUs (AMD EPYC).", "Together these used 65 vCPU-minutes."]}}